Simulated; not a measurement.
{"material": "amorphous SiO₂/largely crystalline HfO₂ with an oxide layer of 50% Tb and 50% Zr", "family": "dipole layers between amorphous silica and largely crystalline hafnia", "design": {"dopant": "Zr", "codopant": "Tb", "share": 50}, "added_cations_1e14_per_cm2": {"Tb": 3.63, "Zr": 3.63}, "method": "Learned potentials made this structure. NEP89 quenched the two films, and PET-MAD relaxed them, and then, with every mass set to 25 u, melted the middle of the stack at 5000 K, held it at 3200 K for 4.5 ps, cooled it to 1400 K in 9 ps and then to 100 K, and relaxed it. r²SCAN in our DFT code at 500 eV (PAW, Γ point, dipole correction) then relaxed it for up to 12 steps, towards 0.12 eV/Å. Atoms tagged 0 stayed where the potentials put them, and those tagged 2 moved as one body. The undoped stacks' and crystalline oxides' values were calculated beforehand in our DFT code, with the same PAW files. A threshold shift is the vacuum step of a blank, which is the same stack with a layer of HfO₂, less this stack's. The learned potential is poor for open 4f shells, so it melted Y in place of Tb, and only the DFT relaxation tells the two apart. There Tb is trivalent, with its 4f electrons held in the core, so their levels are left out of the gap.", "check_against_measurements": "This method missed its check: for six elements, differences between mean shifts were 0.32 V off, where 0.25 was allowed and predicting no change gives 0.44. That supports a large change's direction, and not its size. The other quantities are unchecked. No measured shift was compared for Tb. No measured shift was compared for Zr.", "limits": "There is no silicon channel, gate metal or fixed charge, and the layer was put at the interface by hand. The potentials have no explicit long-range electrostatics. PET-MAD's energies favour large dipoles more than r²SCAN's do, so it probably exaggerates differences between layers. The slab's free faces can set its gap. The melt's height is fixed by an assumed volume for each oxide, which the added thickness mostly repeats.", "note": "This is one small glass. Its step scatters from glass to glass by 0.6 to 1.2 V, depending on the layer, so only the mean of many is a prediction. A state's shares are as our DFT code divides it among the atoms, and another division would give other shares.", "caution": "Some of these results are doubtful; see the notes after them.", "zero_of_the_shifts": "The blank only adds HfO₂ to HfO₂, which should shift nothing, yet its vacuum step lies 0.26 ± 0.05 V from that of the stack with no layer, for an unknown cause. So the zero of these shifts is unsure by about that much, and those from the blank were mostly more negative than the measured ones.", "threshold_shift_of_all_cells_V": {"mean": -0.348, "standard_error": 0.06, "cells": 125, "mean_from_the_stack_with_no_layer": -0.085}, "r2SCAN": {"vacuum_step_hafnia_less_silica_eV": -0.853, "slab_gap_eV": 3.991, "highest_filled_state_shares": {"O": 0.96, "Si": 0.0, "Hf": 0.04, "Zr": 0.0, "Tb": 0.0}, "lowest_empty_state_shares": {"O": 0.39, "Si": 0.0, "Hf": 0.55, "Zr": 0.05, "Tb": 0.01}, "threshold_shift_V": -0.938, "largest_force_left_eV_per_angstrom": 0.529, "dopants": {"Tb": {"effective_coordination_number": 5.16, "oxygen_bond_angstrom": 2.307, "share_of_its_oxygens_on_Si": 0.55, "share_of_its_oxygens_on_Hf": 0.5}, "Zr": {"effective_coordination_number": 4.4, "oxygen_bond_angstrom": 2.041, "share_of_its_oxygens_on_Si": 0.5, "share_of_its_oxygens_on_Hf": 0.33}}, "Si_O_Si_bridges": 40, "oxygens_on_one_Si": 16, "O_O_bonds": 0}, "structure_from_the_learned_potentials": {"cell_angstrom": [10.5, 10.5, 29.0], "elements": "O O Si O Si O Si O O O O Si O Si O O Si O O O O O O Si O O O O Si O O O Si Si Si O O Si O O Si O Si O O Si Si O O Si O Si Si O Si Si O O O O O O O O O O O Si O O Si Si Hf O O Hf O Hf Hf O O O O O O Hf O Hf O O O O O Hf Hf O Hf Hf O O Hf Hf O O Hf Hf Hf O O Hf O Hf O O O O O O Hf Hf O O O Hf O Hf O O O O O O O O O O O O Hf O O O Hf Hf Zr Tb O O O Tb O O O Tb O O Zr O O O Tb Zr O O Zr O", "tags": "1110001100010010101011111100111101111010010011000101000010111001101101012222221122122222112122221221112112112121112222121212112111211111211211211111111111111111111111", "positions_angstrom": [[7.547, 2.946, 10.525], [3.213, 5.85, 9.955], [10.201, 5.572, 11.912], [10.055, 2.446, 9.02], [4.059, 4.326, 6.07], [10.076, 6.903, 7.862], [2.198, 6.725, 10.905], [8.654, 1.411, 12.547], [9.13, 8.247, 5.983], [6.52, 6.773, 7.825], [8.006, 0.011, 5.915], [2.314, 0.57, 15.528], [5.602, 4.932, 6.004], [1.937, 6.441, 5.762], [1.267, 7.486, 9.802], [5.473, 0.71, 6.653], [5.832, 6.339, 11.048], [7.048, 4.171, 8.057], [7.24, 6.726, 11.867], [9.766, 10.467, 7.768], [9.024, 0.346, 10.206], [5.658, 7.645, 10.038], [4.487, 9.945, 12.659], [3.899, 1.901, 9.301], [5.407, 2.469, 9.064], [9.786, 7.163, 11.746], [3.003, 5.303, 5.224], [2.064, 6.485, 7.387], [9.168, 0.036, 11.772], [6.941, 3.415, 13.115], [1.17, 4.428, 9.005], [4.793, 6.377, 12.272], [3.913, 1.186, 6.497], [8.366, 7.788, 11.326], [6.493, 3.611, 9.47], [3.908, 0.818, 10.505], [1.344, 5.671, 11.826], [9.46, 9.825, 6.278], [5.899, 4.916, 10.283], [7.665, 1.368, 8.11], [1.809, 9.397, 6.02], [8.187, 7.906, 9.717], [6.841, 5.403, 7.002], [6.835, 9.361, 8.029], [8.185, 9.237, 12.042], [0.22, 3.539, 10.024], [6.793, 7.977, 8.884], [0.389, 10.054, 5.494], [3.007, 0.001, 5.787], [7.378, 8.748, 15.934], [3.948, 2.685, 5.778], [2.781, 4.578, 8.996], [1.074, 7.456, 8.223], [0.328, 6.162, 5.457], [9.141, 1.09, 8.784], [9.542, 6.713, 6.335], [0.55, 3.029, 15.108], [3.537, 4.511, 7.551], [2.83, 2.094, 15.62], [6.208, 1.175, 11.825], [9.707, 4.691, 10.63], [3.166, 1.264, 7.942], [1.465, 8.93, 7.582], [0.881, 2.822, 11.313], [2.659, 7.912, 11.921], [2.218, 7.992, 5.258], [0.136, 10.095, 12.239], [7.354, 2.299, 12.017], [8.254, 5.712, 6.222], [4.023, 2.203, 12.783], [6.946, 0.243, 7.159], [4.627, 0.906, 11.978], [9.762, 8.728, 23.338], [2.758, 2.23, 21.77], [8.007, 4.634, 23.765], [8.01, 0.82, 22.25], [9.756, 2.233, 21.767], [4.509, 0.82, 22.253], [4.484, 1.692, 16.944], [7.937, 1.077, 20.05], [2.758, 7.478, 21.753], [1.01, 9.872, 23.77], [9.644, 1.229, 18.049], [8.013, 9.877, 23.771], [9.76, 4.951, 21.951], [6.26, 8.729, 23.342], [6.258, 10.205, 21.961], [1.011, 6.066, 22.233], [3.036, 4.338, 14.377], [0.894, 0.337, 16.282], [4.506, 9.876, 23.776], [0.971, 1.018, 20.122], [9.765, 7.479, 21.751], [2.76, 3.484, 23.351], [6.259, 3.487, 23.346], [8.007, 2.191, 23.722], [2.761, 2.392, 19.665], [9.758, 3.485, 23.349], [9.761, 10.205, 21.955], [5.956, 5.388, 14.816], [7.94, 10.312, 18.317], [7.96, 5.028, 18.216], [4.511, 2.189, 23.727], [8.538, 4.039, 16.468], [6.203, 7.7, 19.56], [1.01, 0.819, 22.249], [9.913, 2.453, 19.706], [0.974, 6.367, 20.076], [1.01, 7.43, 23.709], [9.749, 7.613, 19.649], [1.01, 4.628, 23.767], [4.626, 4.977, 18.559], [6.248, 6.247, 18.12], [3.307, 6.33, 17.801], [6.26, 4.952, 21.945], [8.012, 7.436, 23.704], [6.255, 2.231, 21.766], [2.761, 4.949, 21.953], [2.62, 7.484, 19.515], [8.01, 6.069, 22.231], [0.928, 5.814, 16.144], [4.511, 4.633, 23.767], [8.01, 6.332, 20.075], [2.759, 8.727, 23.341], [1.106, 8.874, 19.843], [0.11, 7.562, 16.495], [1.005, 2.186, 23.724], [4.503, 6.322, 20.146], [7.887, 8.884, 19.752], [6.197, 3.707, 18.181], [6.262, 7.482, 21.752], [9.778, 9.061, 18.006], [0.411, 8.233, 14.646], [2.741, 0.994, 18.216], [4.564, 1.155, 20.163], [1.041, 3.421, 19.189], [4.513, 7.435, 23.704], [3.714, 10.383, 16.113], [6.183, 2.295, 19.692], [2.76, 10.203, 21.957], [4.42, 8.57, 18.986], [6.203, 1.015, 18.002], [4.51, 6.068, 22.232], [1.028, 10.277, 18.372], [4.718, 8.125, 13.379], [9.462, 1.838, 15.934], [3.173, 3.234, 9.818], [9.515, 6.44, 17.984], [4.388, 3.627, 20.013], [1.861, 2.651, 13.17], [8.451, 7.52, 15.688], [3.255, 8.102, 14.59], [8.346, 3.652, 19.563], [8.116, 5.364, 14.72], [2.038, 0.335, 13.938], [6.689, 8.76, 17.463], [5.102, 3.819, 14.099], [8.114, 10.25, 16.062], [9.663, 5.024, 13.298], [1.843, 8.456, 17.469], [4.135, 8.253, 16.742], [1.984, 4.157, 16.05], [5.488, 2.55, 15.519], [3.457, 3.496, 17.584], [1.466, 8.978, 13.254], [6.054, 8.513, 14.966]]}, "structure_after_r2SCAN": {"cell_angstrom": [10.5, 10.5, 29.0], "elements": "O O Si O Si O Si O O O O Si O Si O O Si O O O O O O Si O O O O Si O O O Si Si Si O O Si O O Si O Si O O Si Si O O Si O Si Si O Si Si O O O O O O O O O O O Si O O Si Si Hf O O Hf O Hf Hf O O O O O O Hf O Hf O O O O O Hf Hf O Hf Hf O O Hf Hf O O Hf Hf Hf O O Hf O Hf O O O O O O Hf Hf O O O Hf O Hf O O O O O O O O O O O O Hf O O O Hf Hf Zr Tb O O O Tb O O O Tb O O Zr O O O Tb Zr O O Zr O", "tags": "1110001100010010101011111100111101111010010011000101000010111001101101012222221122122222112122221221112112112121112222121212112111211111211211211111111111111111111111", "positions_angstrom": [[7.517, 2.995, 10.555], [3.173, 5.811, 9.931], [10.12, 5.588, 11.879], [10.055, 2.446, 9.02], [4.059, 4.326, 6.07], [10.076, 6.903, 7.862], [2.158, 6.682, 10.844], [8.422, 1.396, 12.618], [9.13, 8.247, 5.983], [6.52, 6.773, 7.825], [8.006, 0.011, 5.915], [2.1, -0.115, 15.29], [5.602, 4.932, 6.004], [1.937, 6.441, 5.762], [1.193, 7.454, 9.795], [5.473, 0.71, 6.653], [5.801, 6.293, 10.994], [7.048, 4.171, 8.057], [7.236, 6.61, 11.81], [9.766, 10.467, 7.768], [8.915, 0.394, 10.219], [5.66, 7.641, 10.037], [4.543, 9.88, 12.586], [3.888, 1.874, 9.291], [5.397, 2.444, 9.048], [9.76, 7.25, 11.77], [3.003, 5.303, 5.224], [2.064, 6.485, 7.387], [8.941, 0.042, 11.782], [6.686, 3.412, 13.116], [1.174, 4.39, 8.958], [4.75, 6.287, 12.19], [3.913, 1.186, 6.497], [8.289, 7.773, 11.323], [6.47, 3.595, 9.448], [3.859, 0.722, 10.41], [1.265, 5.791, 11.888], [9.46, 9.825, 6.278], [5.829, 4.898, 10.202], [7.665, 1.368, 8.11], [1.809, 9.397, 6.02], [8.186, 7.88, 9.71], [6.841, 5.403, 7.002], [6.835, 9.361, 8.029], [7.974, 9.22, 11.997], [0.185, 3.576, 10.003], [6.793, 7.977, 8.884], [0.389, 10.054, 5.494], [3.007, 0.001, 5.787], [7.017, 8.385, 15.663], [3.948, 2.685, 5.778], [2.776, 4.527, 8.984], [1.074, 7.456, 8.223], [0.328, 6.162, 5.457], [9.141, 1.09, 8.784], [9.542, 6.713, 6.335], [0.084, 2.522, 15.052], [3.537, 4.511, 7.551], [2.431, 1.464, 15.438], [6.059, 1.242, 11.709], [9.716, 4.825, 10.492], [3.166, 1.264, 7.942], [1.465, 8.93, 7.582], [0.772, 2.896, 11.329], [2.681, 7.94, 11.724], [2.218, 7.992, 5.258], [-0.11, 10.128, 12.283], [7.174, 2.343, 12.014], [8.254, 5.712, 6.222], [3.754, 2.015, 12.701], [6.946, 0.243, 7.159], [4.517, 0.815, 11.902], [9.398, 8.343, 22.974], [2.394, 1.846, 21.406], [7.643, 4.25, 23.401], [7.647, 0.436, 21.886], [9.392, 1.848, 21.403], [4.145, 0.436, 21.889], [4.177, 1.079, 16.645], [7.659, 0.777, 19.678], [2.395, 7.094, 21.389], [0.646, 9.488, 23.406], [9.229, 0.888, 17.563], [7.649, 9.492, 23.407], [9.396, 4.566, 21.586], [5.897, 8.345, 22.978], [5.895, 9.821, 21.597], [0.648, 5.682, 21.869], [2.592, 3.794, 14.466], [0.709, -0.515, 15.978], [4.143, 9.491, 23.412], [0.64, 0.671, 19.739], [9.401, 7.094, 21.386], [2.397, 3.099, 22.987], [5.896, 3.102, 22.982], [7.644, 1.806, 23.358], [2.461, 1.904, 19.272], [9.394, 3.1, 22.985], [9.398, 9.82, 21.59], [5.362, 5.112, 14.894], [7.648, 9.931, 17.982], [7.605, 4.734, 17.844], [4.147, 1.804, 23.362], [8.039, 3.812, 16.028], [5.853, 7.324, 19.2], [0.646, 0.435, 21.885], [9.588, 2.03, 19.235], [0.591, 5.92, 19.719], [0.646, 7.046, 23.345], [9.373, 7.256, 19.317], [0.646, 4.244, 23.402], [4.317, 4.51, 18.288], [5.819, 5.891, 17.744], [2.896, 5.68, 17.489], [5.896, 4.567, 21.581], [7.649, 7.052, 23.34], [5.891, 1.847, 21.402], [2.398, 4.564, 21.588], [2.24, 7.005, 19.161], [7.647, 5.685, 21.867], [0.555, 5.311, 16.029], [4.148, 4.248, 23.403], [7.593, 5.978, 19.705], [2.396, 8.343, 22.977], [0.751, 8.446, 19.545], [-0.202, 7.103, 16.211], [0.642, 1.801, 23.359], [4.159, 5.906, 19.803], [7.545, 8.543, 19.473], [5.981, 3.345, 18.001], [5.898, 7.097, 21.388], [9.432, 8.686, 17.705], [0.019, 7.68, 14.334], [2.451, 0.415, 17.911], [4.204, 0.72, 19.767], [0.744, 2.871, 18.333], [4.15, 7.051, 23.34], [3.541, 9.775, 15.85], [5.822, 1.87, 19.366], [2.396, 9.819, 21.593], [4.035, 8.086, 18.595], [5.91, 0.608, 17.707], [4.146, 5.683, 21.868], [0.736, 9.787, 18.034], [4.322, 8.014, 13.178], [8.656, 1.725, 15.525], [3.172, 3.204, 9.827], [9.139, 6.106, 17.665], [4.05, 3.197, 19.758], [1.519, 2.127, 13.222], [8.088, 7.18, 15.401], [2.816, 7.752, 14.339], [8.287, 3.432, 19.117], [7.549, 5.191, 14.307], [1.917, -0.254, 13.683], [6.392, 8.36, 17.21], [4.611, 3.516, 14.125], [7.677, 9.902, 15.734], [9.395, 4.973, 13.143], [1.516, 7.839, 17.244], [3.859, 7.518, 16.411], [1.441, 3.589, 16.178], [5.192, 2.055, 15.282], [3.279, 2.882, 17.367], [1.022, 8.539, 13.001], [5.703, 8.088, 14.725]]}, "notes_on_the_results": {"known_limit": "Where our DFT code holds a lanthanide's 4f shell in the core, it uses pslibrary's PAW files with an added f projector. That projector was set by agreement with VASP, so a repeat in VASP isn't wholly independent. "}, "run_times": ["melt and quench of 2 cells with the learned potential PET-MAD, 64 runs (166 atoms): 2,493 to 5,575 s each on 4 vCPUs (AMD EPYC, Intel Xeon).", "r²SCAN relaxation in our DFT code, 127 runs (166 atoms): 112 to 939 s each on 16 vCPUs (AMD EPYC, Intel Xeon).", "HSE06 single point in our DFT code, 4 runs (166 atoms): 434 to 899 s each on 16 vCPUs (AMD EPYC, Intel Xeon)."]}